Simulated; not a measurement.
{"formula": "NaIBr", "space_group": "C2/m", "property": "Bader charges", "method": {"name": "r²SCAN+rVV10, with Bader's analysis of the density", "program": "our DFT code", "known_error": "In our tests on over 100 crystals, our DFT code's and VASP's mean charges of an element differed by 0.01 e in the median, and by about 0.3 e at most, in perchlorates, where our DFT code's match a calculation with all the electrons."}, "notes": ["A Bader charge is not an oxidation state: in a salt it's usually smaller, and in an alloy it also counts how the atoms share the space.", "Our own script averages the atoms' charges, and gives any maximum of the density on a bond between two like atoms of a non-metal or metalloid to those atoms.", "The values leave out spin–orbit coupling.", "The remaining notes are on the crystal's structure and ground state.", "The gap of a halide in r²SCAN+rVV10 is typically 25 to 35% too narrow, by our tests."], "values": {"mean_charges_e": {"Na": 0.88, "I": -0.09, "Br": -0.79}, "mean_basin_volumes_Å3": {"Na": 10.2, "I": 46.7, "Br": 40.5}}, "structure": {"cell": {"a": 22.593, "b": 4.17, "c": 4.219, "beta": 96.37}, "sites": [["Na", "4i", 0.1773, 0, 0.2005], ["I", "4i", 0.4439, 0, 0.0959], ["Br", "4i", 0.3109, 0, 0.2974]], "relaxed_in": "r²SCAN+rVV10", "starting_structure": "a calculated one from the Alexandria database"}, "ground_state": {"method": "r²SCAN+rVV10", "program": "our DFT code", "energy_above_hull_meV_per_atom": 71, "magnetic_order": "none"}, "run_times": {"this_property": ["Our DFT code, r²SCAN+rVV10 single point with Bader charges (6 atoms, 200 k-points): 23 s on 4 vCPUs (Intel Xeon)."]}}